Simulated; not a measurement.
{"formula": "Hf5TaRu4", "space_group": "P4/mmm", "property": "relaxed structure and formation energy", "method": {"name": "r²SCAN", "program": "dft", "known_error": "On alloys and other crystals with few anions or none in our tests, it missed measured formation enthalpies by 0.05 eV per atom and volumes by 1.5% on average. Its competing phases and elements may have used any of our builds. Put on one zero, their energies agreed within 0.13 meV per atom in nine of ten, but about one magnetic run in fifty ended in another state."}, "notes": ["A learned potential took the relaxation's first steps, and DFT finished it. No distortion of lower symmetry was looked for, except any that an order of spins or orbitals brings, so the crystal may be unstable against one.", "The values with spin–orbit coupling rest on a further run, with no atom moved. All the others leave it out.", "The hull is built from a list of measured and predicted phases of these elements, in the same method. Most of those were relaxed by a learned potential and then loosely by DFT, which in a few left the potential's cell as it was.", "In our tests the cohesive energies of 22 transition metals missed by 0.4 eV per atom on average, and a compound carries its elements' errors in proportion.", "The states at the Fermi level are averaged over about 0.1 eV.", "A label such as Hf1 counts that element's sites, in the structure's order.", "The formation energy is relative to hcp Hf, bcc Ta and hcp Ru.", "Our list of phases has no other structure of this formula, so none was compared."], "values": {"formation_energy_eV_per_atom": -0.663, "energy_above_hull_meV_per_atom": 29, "cohesive_energy_eV_per_atom": 7.16, "band_gap_eV": 0.0, "states_at_fermi_level_per_eV_per_atom": 0.39, "unenhanced_sommerfeld_coefficient_mJ_per_K2_per_mol_of_atoms": 0.93, "density_g_per_cm3": 14.05, "volume_Å3_per_atom": 17.46, "magnetic_order": "none", "formation_energy_with_spin_orbit_eV_per_atom": -0.672, "band_gap_with_spin_orbit_eV": 0.0, "states_at_fermi_level_with_spin_orbit_per_eV_per_atom": 0.4, "dimensions_of_bonding": 3, "is_polar": false, "nearest_neighbours_Å": {"Hf–Ru": 2.78, "Hf–Ta": 2.97}, "neighbours": {"Hf1": "8 Ru at 2.80 Å and 6 Hf (4 at 3.23 and 2 at 3.24 Å)", "Hf2": "8 Ru (4 at 2.78 and 4 at 2.80 Å) and 6 Hf (5 at 3.23 and 1 at 3.24 Å)", "Hf3": "4 Ru at 2.81 Å, 4 Ta at 2.97 Å and 5 Hf at 3.23 Å", "Ta": "8 Hf at 2.97 Å and 4 Ta at 3.23 Å", "Ru1": "8 Hf at 2.80 Å and 6 Ru (1 at 3.22 and 5 at 3.23 Å)", "Ru2": "8 Hf (4 at 2.78 and 4 at 2.81 Å) and 5 Ru (1 at 3.22 and 4 at 3.23 Å)"}, "shortest_distances_of_other_pairs_Å": {"Ta–Ru": 3.54}, "lowest_mixture_of_other_formulas": [{"formula": "HfRu", "space_group": "Pm-3m", "share_of_atoms": 0.8, "formation_energy_eV_per_atom": -0.864, "structure_is_from": "the Materials Project"}, {"formula": "Ta", "space_group": "P-42_1m", "share_of_atoms": 0.1, "formation_energy_eV_per_atom": -0.01, "lies_below_the_elements_reference": true, "structure_is_from": "the Materials Project"}, {"formula": "Hf", "share_of_atoms": 0.1}], "energy_above_that_mixture_meV_per_atom": 29}, "structure": {"cell": {"a": 3.229, "c": 16.746}, "sites": [["Hf", "1a", 0, 0, 0], ["Hf", "2g", 0, 0, 0.1936], ["Hf", "2g", 0, 0, 0.3863], ["Ta", "1d", 0.5, 0.5, 0.5], ["Ru", "2h", 0.5, 0.5, 0.0963], ["Ru", "2h", 0.5, 0.5, 0.2886]], "relaxed_in": "r²SCAN", "before_relaxation": {"source": "a calculated one from the Alexandria database", "space_group": "P4/mmm", "cell": {"a": 3.24, "c": 16.816}, "sites": [["Hf", "1a", 0, 0, 0], ["Hf", "2g", 0, 0, 0.1941], ["Hf", "2g", 0, 0, 0.3869], ["Ta", "1d", 0.5, 0.5, 0.5], ["Ru", "2h", 0.5, 0.5, 0.0965], ["Ru", "2h", 0.5, 0.5, 0.2889]]}}, "notes_on_the_results": {"notes": ["No lower state came from starting with parallel or opposed spins."]}, "run_times": {"relaxation_and_ground_state": ["The learned potential PET-MAD, first guess at the structure, which DFT may not use (10 atoms): 14 s on 4 vCPUs (AMD EPYC).", "r²SCAN single point, 6 runs (10 atoms): from 18 s (256 k-points, light settings) to 38 s (256 k-points, spin-polarised, light settings) on 4 vCPUs (Intel Xeon), summing to 2.7 min.", "r²SCAN single point, 4 runs (20 atoms, 128 k-points, spin-polarised, light settings): 10 to 31 s each on 16 vCPUs, summing to 71 s.", "r²SCAN relaxation, 2 runs (10 atoms): 7 s (484 k-points, 4 steps) and 11 s (256 k-points, 5 steps) on 16 vCPUs.", "r²SCAN single point with band energies (10 atoms, 288 k-points, bands at 145 k-points): 13 s on 16 vCPUs (Intel Xeon).", "r²SCAN single point with density of states (10 atoms, 98 k-points, 784-point k-mesh for the density of states): 33 s on 4 vCPUs (Intel Xeon).", "r²SCAN+SOC single point with density of states (10 atoms, 98 k-points, 784-point k-mesh for the density of states): 26 s on 16 vCPUs (Intel Xeon).", "Together these used 48 vCPU-minutes."]}}